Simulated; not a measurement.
{"formula": "Y3CBi", "space_group": "Cmmm", "property": "orbital make-up of the electronic states", "method": {"name": "r²SCAN, with Löwdin's projections of the states", "program": "our DFT code", "known_error": "In our tests on 61 crystals, our DFT code and VASP agreed within 0.05 eV on a centre and 1 point on a share nine times in ten, but another choice of orbitals often changes a share by 10 to 60% of itself, and typically moves a centre by 0.1 eV, or by 0.3 for an early metal's d and 0.7 for a metal's p."}, "notes": ["Our DFT code projects the states on free atoms' orbitals, made orthogonal by Löwdin's method, and our own script averages over energy, so counts and shares are approximate.", "A shell's centre is the mean energy of the middle 80% of its filled states, over all its element's atoms, and its marks are the means around their 10% and 90% points. Its count includes its share of the bonds, so a formally empty shell has one too.", "Energies are from the Fermi level, and states are counted down to −17 eV. A shell may have gaps between its marks, so its centre is a mean and needn't be a level. Weight in a distant band can pull a mark far out, and the centre too.", "Densities of states are of both spins, and are converged to about 5%, except beside narrow peaks and in dips. Those at the Fermi level are averaged over about 0.1 eV, so beside a steep edge they take in its tail.", "The rest of the states lies in shells that aren't named, such as most elements' outer s, or in no orbital, as between the atoms. Most metals' empty p shells aren't projected on, so their neighbours' counts and shares take in part of that weight.", "The d shell of Y is wide enough to take in part of the neighbours' states, so its weight in the filled states and at the Fermi level can be too high.", "These states are calculated without spin–orbit coupling, which would split Bi 6p."], "values": {"filled_shells": {"Y 4d": {"electrons_per_atom": 2.0, "centre_eV": null, "lower_mark_eV": null, "upper_mark_eV": -0.3}, "C 2p": {"electrons_per_atom": 3.3, "centre_eV": -2.52, "lower_mark_eV": -3.9, "upper_mark_eV": -1.6}, "Bi 6s": {"electrons_per_atom": 1.6, "centre_eV": -11.56, "lower_mark_eV": -11.8, "upper_mark_eV": -10.4}, "Bi 6p": {"electrons_per_atom": 3.8, "centre_eV": -3.22, "lower_mark_eV": -4.4, "upper_mark_eV": -2.0}}, "states_at_the_fermi_level_per_eV_per_atom": 0.5, "mean_states_per_eV_per_atom_in_ranges_from_the_fermi_level": {"−1.5 to 0 eV": 0.31, "−0.3 to 0 eV": 0.42, "0 to 0.3 eV": 0.53, "0 to 1.5 eV": 0.84}, "shares_at_the_fermi_level_percent": {"Y 4d": 85, "Bi 6p": 3, "C 2p": 3, "Bi 6s": 1, "the rest": 8}, "states_at_the_fermi_level_per_eV_per_atom_of_its_element": {"Y 4d": 0.7, "C 2p": 0.073, "Bi 6s": 0.023, "Bi 6p": 0.082}}, "structure": {"cell": {"a": 6.846, "b": 14.604, "c": 4.866}, "sites": [["Y", "4e", 0.25, 0.25, 0], ["Y", "4g", 0.2371, 0, 0], ["Y", "4j", 0, 0.1299, 0.5], ["C", "4i", 0, 0.128, 0], ["Bi", "4j", 0, 0.3638, 0.5]], "relaxed_in": "r²SCAN", "starting_structure": "a calculated one from the Open Quantum Materials Database"}, "ground_state": {"method": "r²SCAN", "program": "our DFT code", "energy_above_hull_meV_per_atom": 0, "magnetic_order": "none"}, "notes_on_the_results": {"notes": ["Part of Y 4d lies far down, among the s bands, which pull its lower mark down to −7.5 eV, and can pull its centre too, which comes out at −2.42 eV, so neither is given as a value.", "Within 1.5 eV of the Fermi level the density of states, per eV and atom and averaged over about 0.1 eV, is highest (1.23) at +1.25 eV. Within 1.5 eV of the Fermi level it is lowest (0.071) at −1.10 eV."]}, "run_times": {"this_property": ["Our DFT code, r²SCAN single point with density of states (10 atoms, 252 k-points, 1,694-point k-mesh for the density of states): 34 s on 16 vCPUs (AMD EPYC)."]}}